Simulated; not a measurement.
{"formula": "Tl2Al2O(PO4)2", "space_group": "P-1", "property": "orbital make-up of the electronic states", "method": {"name": "r²SCAN, with Löwdin's projections of the states", "program": "our DFT code", "known_error": "In our tests on 61 crystals, our DFT code and VASP agreed within 0.05 eV on a centre and 1 point on a share nine times in ten, but another choice of orbitals often changes a share by 10 to 60% of itself, and typically moves a centre by 0.1 eV, or by 0.3 for an early metal's d and 0.7 for a metal's p."}, "notes": ["Our DFT code projects the states on free atoms' orbitals, made orthogonal by Löwdin's method, and our own script averages over energy, so counts and shares are approximate.", "A shell's centre is the mean energy of the middle 80% of its filled states, over all its element's atoms, and its marks are the means around their 10% and 90% points. Its count includes its share of the bonds, so a formally empty shell has one too.", "What a shell has below the lowest energy that is counted, as in the 2s bands of N, O and F, is left out, so its count can be short.", "Energies are from the valence-band top, and states are counted down to −12 eV, or −17 for Tl 6s. A shell may have gaps between its marks, so its centre is a mean and needn't be a level. Weight in a distant band can pull a mark far out, and the centre too.", "The shares of the highest filled and the lowest empty state are means over any states that are degenerate with them. Those within 0.3 eV can differ, since a flatter band nearby can outweigh that state.", "The rest of the states lies in shells that aren't named, such as most elements' outer s, or in no orbital, as between the atoms.", "These states are calculated without spin–orbit coupling, which would split Tl 6p.", "The remaining notes are on the crystal's structure and ground state.", "The gap in r²SCAN is typically 20 to 30% too narrow, by our tests.", "With spin–orbit coupling a gap in r²SCAN is usually too narrow, so it needn't be nearer the real one than the gap without."], "values": {"filled_shells": {"Tl 6s": {"electrons_per_atom": 1.9, "centre_eV": -2.37, "lower_mark_eV": -4.7, "upper_mark_eV": -0.2}, "Tl 6p": {"electrons_per_atom": 0.5, "centre_eV": -2.55, "lower_mark_eV": -5.1, "upper_mark_eV": -0.5}, "Al 3p": {"electrons_per_atom": 0.7, "centre_eV": -4.39, "lower_mark_eV": -7.7, "upper_mark_eV": -1.3}, "P 3p": {"electrons_per_atom": 1.1, "centre_eV": -5.6, "lower_mark_eV": -7.0, "upper_mark_eV": -3.1}, "O 2p": {"electrons_per_atom": 5.1, "centre_eV": -3.01, "lower_mark_eV": -6.8, "upper_mark_eV": -0.8}}, "shares_within_0.3_eV_of_the_valence_band_top_percent": {"O 2p": 65, "Tl 6s": 29, "Tl 6p": 3, "P 3p": 1, "the rest": 2}, "shares_within_0.3_eV_of_the_conduction_band_bottom_percent": {"Tl 6p": 82, "O 2p": 5, "Tl 6s": 3, "Al 3p": 2, "the rest": 8}, "shares_of_the_highest_filled_state_percent": {"O 2p": 66, "Tl 6s": 29, "Tl 6p": 3, "the rest": 1}, "shares_of_the_lowest_empty_state_percent": {"Tl 6p": 81, "O 2p": 4, "Al 3p": 2, "Tl 6s": 2, "the rest": 10}}, "structure": {"cell": {"a": 4.882, "b": 7.2, "c": 7.744, "alpha": 100.87, "beta": 108.07, "gamma": 109.55}, "sites": [["Tl", "2i", 0.1722, 0.8013, 0.6166], ["Al", "2i", 0.1675, 0.2382, 0.9828], ["P", "2i", 0.3935, 0.6769, 0.233], ["O", "1a", 0, 0, 0], ["O", "2i", 0.0825, 0.7055, 0.2], ["O", "2i", 0.3136, 0.4429, 0.201], ["O", "2i", 0.3631, 0.1876, 0.5668], ["O", "2i", 0.5057, 0.7399, 0.0779]], "relaxed_in": "r²SCAN", "starting_structure": "a calculated one from the Open Quantum Materials Database"}, "ground_state": {"method": "r²SCAN", "program": "our DFT code", "energy_above_hull_meV_per_atom": 18, "magnetic_order": "none"}, "run_times": {"this_property": ["Our DFT code, r²SCAN single point with density of states (15 atoms, 96 k-points, 936-point k-mesh for the density of states): 63 s on 16 vCPUs (Intel Xeon)."]}}